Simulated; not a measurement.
{"formula": "Cs3CoCl5", "space_group": "I4/mcm", "property": "magnetic ground state among collinear orders", "method": {"name": "r²SCAN+U+rVV10 (U = 2.3 eV on Co)", "program": "dft", "known_error": "On oxides and halides with a U in our tests, it told rightly whether a magnet has a net moment or is an antiferromagnet in 158 of 184, missed measured ordered moments by 0.3 μB on average, and gave an order to 10 of 11 that really have none. Its competing phases and elements may have used one too. Put on one zero, their energies agreed within 0.13 meV per atom in nine of ten, but about one magnetic run in fifty ended in another state."}, "notes": ["The moments are spins alone, and a site's is that within a sphere whose radius is about 0.4 of its atom's shortest bond.", "A label such as Cl2 counts that element's sites, in the structure's order.", "In our tests on five chlorides and bromides, the gap in r²SCAN with a U was up to 1.5 eV too narrow."], "caution": "Some of these results are doubtful; see the notes after them.", "structure": {"cell": {"a": 9.081, "c": 14.465}, "sites": [["Cs", "4a", 0, 0, 0.25], ["Cs", "8h", 0.1609, 0.6609, 0], ["Co", "4b", 0, 0.5, 0.25], ["Cl", "4c", 0, 0, 0], ["Cl", "16l", 0.1429, 0.6429, 0.3423]], "relaxed_in": "r²SCAN+U+rVV10 (U = 2.3 eV on Co)", "starting_structure": "a measured one from the Crystallography Open Database"}, "values": {"magnetic_order": "ferromagnetic", "kind_of_order_is_decided_in_this_method": false, "net_moment_μB_per_formula_unit": 3.0, "magnetisation_T": 0.12, "site_moments_μB": {"Co": 2.57, "Cl2": 0.05}}, "measured": ["The measured magnetic order is antiferromagnetic (quoted by Wielinga et al., Physica, 1967).", "A real order can be non-collinear, or repeat over a longer distance than any of the few arrangements that are calculated.", "Measured: ordered moment 3.2 μB (tetragonal, for Co, neutron diffraction)."], "ground_state": {"method": "r²SCAN+U+rVV10", "program": "dft", "energy_above_hull_meV_per_atom": 0}, "notes_on_the_results": {"notes": ["The lowest orders that were compared lie within 1 meV per magnetic atom of each other, so in this method the crystal would order only below about 10 K, if at all, unless other pairs of spins couple more strongly.", "The magnetic order is undecided, since the lowest states are too close to rank with confidence. One of them has opposed spins and no net moment, and the values are for another.", "This is the lowest state found from eight collinear starts. With the full k-points, and relaxed only where that promised a gain, the best other state, in which the share of Co–Co pairs that are opposed is all at 6.42 Å and all at 7.23 Å, lies within 0.1 meV per Co of it. The gap depends on the order: in r²SCAN+U+rVV10 and on the same k-points, another state, with opposed spins and no net moment, has a gap that is 0.09 eV wider.", "The electrons with a U may settle in several states, and this is the lowest that a search found in this cell."]}}